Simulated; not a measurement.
{"material": "amorphous Si₀.₅Ti₀.₅O₁.₂₂N₀.₅₂ on InGaP₂", "family": "amorphous insulators on silicon, germanium and other cubic channels", "design": {"channel": "InGaP2", "host": "Ti", "guest": "Si", "share": 0.5, "nitrogen": 0.3}, "what": "one periodic stack of amorphous Si₀.₅Ti₀.₅O₁.₂₂N₀.₅₂ and InGaP₂(001), with two interfaces", "formula": "Ga24In24Ti26N30O71P40Si26", "method": "A stack is periodic, with two abrupt interfaces on InGaP₂(001), and has no native oxide, interlayer, hydrogen or fixed charge. Both of the channel's faces end in Ga and In. The insulator has just enough extra anions to take the electrons of the faces' cut bonds. The channel is an unstrained, ordered cell of eight atoms, and not a random alloy. The insulator was melted and quenched between the faces by the learned potential PET-MAD, with every mass set to 25 u, under restraints that keep the channel whole, its back bonds free of anions, the anions apart and the film unpolarised. Then r²SCAN relaxed it for up to about eight steps at one k-point, with the channel's inner planes held, and lined up the two sides by the potentials at their atoms. The insulator's edges are medians over 6 cells of the glass alone, which PET-MAD quenched and r²SCAN relaxed. They are from PBE0 with 1/ε∞ of exact exchange, in one snapshot of PET-MAD's zero-point and 300 K vibrations. The channel's edges are HSE06's at r²SCAN's lattice, with the valence edge raised as spin–orbit coupling raises r²SCAN's. The code is our DFT code, but for the channel's lattice and spin–orbit shift and the glass's ε∞, which are VASP's.", "check_against_measurements": {"summary": "This method failed its check, against internal photoemission from one group on 12 channels and photoemission from seven groups on silicon. Between channels, a change in the insulator's conduction edge over the channel's valence edge was 0.68 eV off (root mean square), where 0.5 was allowed and predicting no change gives 0.70. A change of insulator was 0.69 eV off for electrons, against 0.64, and 0.87 for holes, against 0.92. Without silica, both were about twice as far off as predicting no change. Against internal photoemission, the conduction edges of insulators other than silica lay 0.5 eV too low on silicon, on average, and 0.5 eV too high on germanium. Barriers for holes were 0.7 eV too high on average, and Al₂O₃'s and HfO₂'s on silicon 0.9 to 2.3 eV too high. Nine of the alloy channels weren't compared, SiGe among them. The channel's gap, which the barrier for electrons subtracts, is unchecked, as are the density, the permittivity and the bonds.", "properties": {}}, "caveats": ["The potential feels no long-range field, and it sets where the ions near the interface end up, and so the interface's dipole. Melting eight pairs again in r²SCAN moved their mean barriers by up to 0.7 eV, and the standard errors leave that out.", "A stack has a gap if r²SCAN gives it over 0.3 eV at its one k-point. The others are averaged in, and the mean is unsound if they are the majority.", "By our own rule, a cell is partly crystallised if its cations' strongest Bragg peak is over half a perfect crystal's. Glassy ones have 0.15 to 0.4 of it, and some lie between.", "The hybrid's gaps of these glasses can miss those of real films by about 2 eV either way. Silica's is 9.9 eV against a measured 8.9 (Afanas'ev and Stesmans, 2000)."], "this_stack": {"electron_barrier_ev": 1.018, "hole_barrier_ev": 1.81, "r2scan_gap_at_one_k_point_ev": 1.376}, "mean_of_all_stacks": {"electron_barrier_ev": 1.148, "hole_barrier_ev": 1.683, "percent_with_a_gap": 100.0}, "partly_crystallised": false, "strongest_bragg_peak_of_the_cations": 0.153, "mean_atom_of_the_channel_faces": {"bonds_to_insulator_anions": 2.125, "bonds_to_insulator_cations": 0.438, "bonds_along_the_face": 0.0, "share_with_under_four_bonds": 0.125}, "largest_force_left_ev_angstrom": 0.059, "quench_ps": 14.4, "structure_from_learned_potential": {"lattice_angstrom": [[11.355, 0.0, 0.0], [0.0, 11.355, 0.0], [0.0, 0.0, 30.775]], "sites_fractional": [["Ga", 0.9711, 0.0146, 0.4617], ["In", 0.3146, 0.2916, 0.457], ["Ga", 0.023, 0.4482, 0.4511], ["In", 0.2606, 0.7846, 0.4711], ["Ga", 0.5194, 0.9653, 0.4566], ["In", 0.7598, 0.3231, 0.4695], ["Ga", 0.4895, 0.538, 0.4554], ["In", 0.7574, 0.7322, 0.4592], ["P", 0.1405, 0.3451, 0.4066], ["P", 0.4054, 0.118, 0.4202], ["P", 0.1104, 0.8874, 0.421], ["P", 0.3745, 0.6585, 0.4115], ["P", 0.6045, 0.3865, 0.416], ["P", 0.8619, 0.1445, 0.4177], ["P", 0.6327, 0.8601, 0.409], ["P", 0.907, 0.6103, 0.4163], ["Ga", 0.9931, 0.241, 0.3677], ["In", 0.2507, 0.0024, 0.3717], ["Ga", 0.0063, 0.7512, 0.3708], ["In", 0.2567, 0.5102, 0.3687], ["Ga", 0.5075, 0.2499, 0.3691], ["In", 0.7542, 0.0066, 0.3679], ["Ga", 0.5018, 0.7526, 0.3654], ["In", 0.7531, 0.5026, 0.3695], ["P", 0.1144, 0.125, 0.3228], ["P", 0.3856, 0.375, 0.3228], ["P", 0.1144, 0.625, 0.3228], ["P", 0.3856, 0.875, 0.3228], ["P", 0.6144, 0.125, 0.3228], ["P", 0.8856, 0.375, 0.3228], ["P", 0.6144, 0.625, 0.3228], ["P", 0.8856, 0.875, 0.3228], ["Ga", 0.0, 0.0, 0.2767], ["In", 0.25, 0.25, 0.2767], ["Ga", 0.0, 0.5, 0.2767], ["In", 0.25, 0.75, 0.2767], ["Ga", 0.5, 0.0, 0.2767], ["In", 0.75, 0.25, 0.2767], ["Ga", 0.5, 0.5, 0.2767], ["In", 0.75, 0.75, 0.2767], ["P", 0.1144, 0.375, 0.2306], ["P", 0.3856, 0.125, 0.2306], ["P", 0.1144, 0.875, 0.2306], ["P", 0.3856, 0.625, 0.2306], ["P", 0.6144, 0.375, 0.2306], ["P", 0.8856, 0.125, 0.2306], ["P", 0.6144, 0.875, 0.2306], ["P", 0.8856, 0.625, 0.2306], ["Ga", 0.0, 0.25, 0.1845], ["In", 0.25, 0.0, 0.1845], ["Ga", 0.0, 0.75, 0.1845], ["In", 0.25, 0.5, 0.1845], ["Ga", 0.5, 0.25, 0.1845], ["In", 0.75, 0.0, 0.1845], ["Ga", 0.5, 0.75, 0.1845], ["In", 0.75, 0.5, 0.1845], ["P", 0.1144, 0.125, 0.1384], ["P", 0.3856, 0.375, 0.1384], ["P", 0.1144, 0.625, 0.1384], ["P", 0.3856, 0.875, 0.1384], ["P", 0.6144, 0.125, 0.1384], ["P", 0.8856, 0.375, 0.1384], ["P", 0.6144, 0.625, 0.1384], ["P", 0.8856, 0.875, 0.1384], ["Ga", 0.9996, 0.9958, 0.0932], ["In", 0.2583, 0.246, 0.0909], ["Ga", 0.9951, 0.5001, 0.0938], ["In", 0.2502, 0.7548, 0.0924], ["Ga", 0.5031, 0.9964, 0.0909], ["In", 0.7417, 0.2618, 0.0888], ["Ga", 0.5055, 0.4956, 0.0907], ["In", 0.7574, 0.7468, 0.0903], ["P", 0.1139, 0.3785, 0.049], ["P", 0.3911, 0.1199, 0.0402], ["P", 0.1159, 0.8771, 0.0444], ["P", 0.3884, 0.6261, 0.0478], ["P", 0.614, 0.3874, 0.036], ["P", 0.8814, 0.122, 0.0492], ["P", 0.6202, 0.8763, 0.0453], ["P", 0.8913, 0.6161, 0.0438], ["Ga", 0.0269, 0.2221, 0.0121], ["In", 0.2239, 0.0231, 0.9964], ["Ga", 0.0445, 0.7139, 0.0025], ["In", 0.2497, 0.5053, 0.003], ["Ga", 0.517, 0.227, 0.9904], ["In", 0.7545, 0.0033, 0.9947], ["Ga", 0.5222, 0.7269, 0.0017], ["In", 0.7415, 0.5358, 0.9827], ["O", 0.6726, 0.7804, 0.7325], ["Si", 0.6444, 0.9364, 0.8466], ["Si", 0.6481, 0.6827, 0.6954], ["N", 0.6255, 0.6677, 0.9585], ["Ti", 0.4441, 0.5573, 0.668], ["Si", 0.1032, 0.9006, 0.76], ["Si", 0.9631, 0.8514, 0.6839], ["O", 0.1367, 0.5579, 0.6586], ["O", 0.463, 0.9812, 0.6353], ["N", 0.6189, 0.6144, 0.4813], ["Si", 0.165, 0.2015, 0.8418], ["O", 0.5367, 0.358, 0.7102], ["O", 0.8673, 0.6578, 0.7972], ["O", 0.9018, 0.7713, 0.7216], ["Ti", 0.655, 0.1944, 0.8207], ["Ti", 0.6923, 0.2386, 0.9192], ["N", 0.4614, 0.4316, 0.6294], ["O", 0.7245, 0.3796, 0.6353], ["N", 0.2683, 0.4968, 0.7937], ["O", 0.0359, 0.9917, 0.7902], ["Si", 0.7882, 0.0319, 0.6936], ["O", 0.932, 0.9699, 0.8799], ["Si", 0.1374, 0.3915, 0.5823], ["N", 0.3719, 0.2345, 0.6045], ["Ti", 0.4347, 0.1435, 0.8812], ["Ti", 0.4663, 0.0397, 0.6976], ["O", 0.1166, 0.5216, 0.4975], ["Si", 0.2045, 0.4645, 0.8428], ["O", 0.6076, 0.9478, 0.5078], ["N", 0.6829, 0.3243, 0.8526], ["N", 0.8053, 0.1733, 0.6758], ["N", 0.1464, 0.6202, 0.9596], ["N", 0.8526, 0.9307, 0.6591], ["O", 0.7226, 0.3866, 0.935], ["Ti", 0.6962, 0.9151, 0.7613], ["O", 0.8186, 0.1516, 0.8154], ["O", 0.3465, 0.6588, 0.6393], ["O", 0.6363, 0.2352, 0.579], ["O", 0.2879, 0.6638, 0.5189], ["O", 0.0461, 0.138, 0.8567], ["O", 0.0336, 0.7732, 0.6485], ["O", 0.0584, 0.3528, 0.9172], ["Si", 0.6201, 0.7953, 0.9284], ["N", 0.5571, 0.4748, 0.7931], ["Si", 0.0968, 0.426, 0.6715], ["O", 0.1113, 0.2923, 0.5454], ["O", 0.8318, 0.9986, 0.7427], ["N", 0.3503, 0.458, 0.4775], ["Si", 0.3699, 0.1805, 0.784], ["O", 0.4282, 0.0839, 0.7518], ["O", 0.6593, 0.1527, 0.9719], ["Si", 0.6871, 0.5595, 0.525], ["O", 0.7426, 0.7895, 0.5939], ["O", 0.8913, 0.708, 0.88], ["Ti", 0.2616, 0.6138, 0.914], ["O", 0.2447, 0.913, 0.7629], ["N", 0.556, 0.1748, 0.6642], ["Ti", 0.5727, 0.1113, 0.6023], ["Ti", 0.0528, 0.0323, 0.5587], ["Si", 0.6187, 0.7183, 0.5977], ["O", 0.0999, 0.9083, 0.5233], ["O", 0.6063, 0.8211, 0.875], ["N", 0.5565, 0.5812, 0.7175], ["N", 0.9329, 0.9921, 0.9612], ["O", 0.2593, 0.9143, 0.9469], ["O", 0.0621, 0.9274, 0.7098], ["Ti", 0.1959, 0.2875, 0.9317], ["O", 0.9188, 0.4918, 0.8612], ["N", 0.4051, 0.7306, 0.7756], ["O", 0.5219, 0.4838, 0.8802], ["Si", 0.8442, 0.6097, 0.8461], ["O", 0.1371, 0.3396, 0.831], ["O", 0.0228, 0.4813, 0.5798], ["Si", 0.3275, 0.8121, 0.7418], ["N", 0.6313, 0.5836, 0.5753], ["Ti", 0.9792, 0.0999, 0.9212], ["Ti", 0.893, 0.3826, 0.9083], ["Ti", 0.8581, 0.4979, 0.7015], ["N", 0.4895, 0.2508, 0.9265], ["Si", 0.6199, 0.4601, 0.8435], ["Si", 0.6023, 0.4552, 0.7423], ["Ti", 0.9991, 0.6083, 0.9164], ["O", 0.6517, 0.2008, 0.7587], ["O", 0.1649, 0.0779, 0.5964], ["N", 0.4647, 0.2003, 0.8259], ["Si", 0.385, 0.376, 0.5849], ["N", 0.9493, 0.3993, 0.6667], ["N", 0.9217, 0.9273, 0.5722], ["Ti", 0.6687, 0.2477, 0.7049], ["O", 0.7016, 0.4146, 0.5286], ["Si", 0.9767, 0.2587, 0.5296], ["Ti", 0.853, 0.2885, 0.6339], ["Ti", 0.6163, 0.4059, 0.5852], ["Ti", 0.4213, 0.2712, 0.668], ["O", 0.7691, 0.6163, 0.6793], ["Si", 0.2623, 0.5258, 0.5148], ["O", 0.4017, 0.8905, 0.4958], ["O", 0.3246, 0.7519, 0.893], ["N", 0.1163, 0.1617, 0.9646], ["O", 0.2331, 0.7382, 0.7104], ["O", 0.9748, 0.5619, 0.7344], ["Ti", 0.8841, 0.8699, 0.9252], ["N", 0.9277, 0.3727, 0.4953], ["N", 0.9967, 0.1202, 0.5095], ["O", 0.3394, 0.292, 0.7506], ["N", 0.729, 0.8894, 0.9398], ["O", 0.8946, 0.861, 0.4861], ["O", 0.1524, 0.3442, 0.6316], ["O", 0.7087, 0.5729, 0.8485], ["N", 0.9067, 0.5085, 0.9468], ["Ti", 0.4193, 0.5794, 0.7729], ["O", 0.2653, 0.8542, 0.628], ["O", 0.3855, 0.5604, 0.9492], ["N", 0.5655, 0.7142, 0.6498], ["Si", 0.8047, 0.9156, 0.6061], ["O", 0.1362, 0.5779, 0.8681], ["O", 0.0703, 0.7645, 0.7753], ["Ti", 0.9159, 0.0352, 0.825], ["N", 0.2894, 0.4366, 0.8877], ["O", 0.6457, 0.0003, 0.7059], ["O", 0.4518, 0.039, 0.5613], ["N", 0.2653, 0.4519, 0.5648], ["O", 0.8231, 0.6094, 0.5192], ["O", 0.4073, 0.9823, 0.8857], ["O", 0.6989, 0.0123, 0.6013], ["O", 0.3462, 0.5024, 0.7164], ["O", 0.486, 0.3832, 0.5485], ["Ti", 0.3153, 0.0835, 0.618], ["O", 0.5116, 0.809, 0.5745], ["Ti", 0.4239, 0.4207, 0.9198], ["Si", 0.9712, 0.8394, 0.5313], ["O", 0.3021, 0.3478, 0.9696], ["Si", 0.4934, 0.9173, 0.538], ["O", 0.7752, 0.917, 0.8213], ["N", 0.3327, 0.1301, 0.6759], ["O", 0.2389, 0.1446, 0.8022], ["O", 0.9061, 0.2494, 0.5768], ["O", 0.9656, 0.7456, 0.9519], ["Si", 0.3654, 0.8739, 0.9168], ["Si", 0.9587, 0.6887, 0.7591], ["N", 0.8555, 0.209, 0.9163], ["O", 0.6343, 0.0719, 0.8681], ["O", 0.0136, 0.7068, 0.5413], ["O", 0.7398, 0.4124, 0.7312], ["Si", 0.2637, 0.4146, 0.7479], ["O", 0.1499, 0.384, 0.718], ["O", 0.5751, 0.9448, 0.7995], ["Ti", 0.4144, 0.8248, 0.6413], ["Ti", 0.9748, 0.556, 0.5321], ["Ti", 0.1841, 0.7129, 0.6566], ["O", 0.4844, 0.8382, 0.9472], ["O", 0.2584, 0.1924, 0.8843], ["O", 0.4144, 0.8704, 0.7031]]}, "structure_after_r2scan": {"lattice_angstrom": [[11.355, 0.0, 0.0], [0.0, 11.355, 0.0], [0.0, 0.0, 30.775]], "sites_fractional": [["Ga", 0.963, 0.0114, 0.4632], ["In", 0.3093, 0.2874, 0.4585], ["Ga", 0.0171, 0.4446, 0.4529], ["In", 0.2537, 0.779, 0.4724], ["Ga", 0.5149, 0.9615, 0.458], ["In", 0.7559, 0.3179, 0.4704], ["Ga", 0.4836, 0.5342, 0.4574], ["In", 0.7509, 0.7253, 0.4608], ["P", 0.1364, 0.3428, 0.4081], ["P", 0.4043, 0.116, 0.4209], ["P", 0.1061, 0.8854, 0.4224], ["P", 0.3707, 0.6561, 0.4125], ["P", 0.6009, 0.3843, 0.4171], ["P", 0.8589, 0.1434, 0.4181], ["P", 0.6294, 0.8567, 0.4102], ["P", 0.9041, 0.6075, 0.4177], ["Ga", 0.9917, 0.2395, 0.3678], ["In", 0.2489, 0.9995, 0.3725], ["Ga", 0.0042, 0.7494, 0.3714], ["In", 0.2536, 0.5068, 0.3692], ["Ga", 0.5062, 0.2485, 0.3693], ["In", 0.7514, 0.004, 0.3684], ["Ga", 0.499, 0.7501, 0.3658], ["In", 0.7507, 0.5001, 0.3701], ["P", 0.1144, 0.125, 0.3228], ["P", 0.3856, 0.375, 0.3228], ["P", 0.1144, 0.625, 0.3228], ["P", 0.3856, 0.875, 0.3228], ["P", 0.6144, 0.125, 0.3228], ["P", 0.8856, 0.375, 0.3228], ["P", 0.6144, 0.625, 0.3228], ["P", 0.8856, 0.875, 0.3228], ["Ga", 0.0, 0.0, 0.2767], ["In", 0.25, 0.25, 0.2767], ["Ga", 0.0, 0.5, 0.2767], ["In", 0.25, 0.75, 0.2767], ["Ga", 0.5, 0.0, 0.2767], ["In", 0.75, 0.25, 0.2767], ["Ga", 0.5, 0.5, 0.2767], ["In", 0.75, 0.75, 0.2767], ["P", 0.1144, 0.375, 0.2306], ["P", 0.3856, 0.125, 0.2306], ["P", 0.1144, 0.875, 0.2306], ["P", 0.3856, 0.625, 0.2306], ["P", 0.6144, 0.375, 0.2306], ["P", 0.8856, 0.125, 0.2306], ["P", 0.6144, 0.875, 0.2306], ["P", 0.8856, 0.625, 0.2306], ["Ga", 0.0, 0.25, 0.1845], ["In", 0.25, 0.0, 0.1845], ["Ga", 0.0, 0.75, 0.1845], ["In", 0.25, 0.5, 0.1845], ["Ga", 0.5, 0.25, 0.1845], ["In", 0.75, 0.0, 0.1845], ["Ga", 0.5, 0.75, 0.1845], ["In", 0.75, 0.5, 0.1845], ["P", 0.1144, 0.125, 0.1384], ["P", 0.3856, 0.375, 0.1384], ["P", 0.1144, 0.625, 0.1384], ["P", 0.3856, 0.875, 0.1384], ["P", 0.6144, 0.125, 0.1384], ["P", 0.8856, 0.375, 0.1384], ["P", 0.6144, 0.625, 0.1384], ["P", 0.8856, 0.875, 0.1384], ["Ga", 0.9954, 0.9991, 0.0935], ["In", 0.256, 0.2476, 0.0907], ["Ga", 0.9926, 0.5018, 0.0939], ["In", 0.2475, 0.7571, 0.0927], ["Ga", 0.4994, 0.9991, 0.0911], ["In", 0.7397, 0.2634, 0.0892], ["Ga", 0.503, 0.497, 0.0907], ["In", 0.7536, 0.7503, 0.0906], ["P", 0.1095, 0.379, 0.0493], ["P", 0.3866, 0.1206, 0.0404], ["P", 0.1104, 0.8785, 0.0459], ["P", 0.3838, 0.6272, 0.0485], ["P", 0.6103, 0.3878, 0.0367], ["P", 0.876, 0.1222, 0.0494], ["P", 0.6152, 0.8787, 0.046], ["P", 0.8872, 0.6188, 0.0451], ["Ga", 0.02, 0.2247, 0.0121], ["In", 0.2155, 0.0255, 0.998], ["Ga", 0.0409, 0.7158, 0.0035], ["In", 0.2455, 0.5051, 0.0036], ["Ga", 0.5116, 0.2283, 0.9907], ["In", 0.7466, 0.0057, 0.9946], ["Ga", 0.516, 0.7296, 0.0034], ["In", 0.7367, 0.5374, 0.9847], ["O", 0.6606, 0.7696, 0.7339], ["Si", 0.6316, 0.9303, 0.8476], ["Si", 0.6355, 0.6738, 0.6962], ["N", 0.6206, 0.6685, 0.961], ["Ti", 0.4324, 0.5479, 0.6686], ["Si", 0.0918, 0.8922, 0.7614], ["Si", 0.953, 0.8433, 0.6851], ["O", 0.1217, 0.5505, 0.6615], ["O", 0.4554, 0.9721, 0.6369], ["N", 0.6133, 0.6086, 0.4837], ["Si", 0.1566, 0.1959, 0.8437], ["O", 0.5233, 0.3485, 0.7107], ["O", 0.8599, 0.6592, 0.8007], ["O", 0.8917, 0.7618, 0.7225], ["Ti", 0.6426, 0.189, 0.8206], ["Ti", 0.6862, 0.2435, 0.9195], ["N", 0.4511, 0.422, 0.6305], ["O", 0.7116, 0.3671, 0.6388], ["N", 0.2554, 0.4908, 0.7946], ["O", 0.0252, 0.9796, 0.7933], ["Si", 0.7783, 0.0234, 0.6951], ["O", 0.9224, 0.9671, 0.8818], ["Si", 0.1294, 0.3855, 0.5836], ["N", 0.3618, 0.2264, 0.6053], ["Ti", 0.4332, 0.1377, 0.882], ["Ti", 0.4579, 0.0293, 0.6987], ["O", 0.1104, 0.5154, 0.4996], ["Si", 0.1942, 0.4602, 0.8442], ["O", 0.6002, 0.945, 0.51], ["N", 0.6685, 0.317, 0.8543], ["N", 0.7948, 0.1651, 0.6776], ["N", 0.1408, 0.6221, 0.9613], ["N", 0.8425, 0.9224, 0.6608], ["O", 0.7187, 0.3895, 0.9355], ["Ti", 0.6852, 0.9056, 0.7621], ["O", 0.8041, 0.1441, 0.8189], ["O", 0.3355, 0.6509, 0.6408], ["O", 0.6273, 0.226, 0.581], ["O", 0.2796, 0.6598, 0.521], ["O", 0.0374, 0.1329, 0.8587], ["O", 0.0243, 0.7669, 0.6496], ["O", 0.0534, 0.3544, 0.9207], ["Si", 0.6107, 0.793, 0.9295], ["N", 0.5438, 0.4648, 0.7936], ["Si", 0.0843, 0.4167, 0.6726], ["O", 0.1044, 0.2841, 0.5475], ["O", 0.8198, 0.9914, 0.7448], ["N", 0.3449, 0.454, 0.4796], ["Si", 0.3576, 0.1733, 0.7845], ["O", 0.4155, 0.0762, 0.7522], ["O", 0.6538, 0.1564, 0.9729], ["Si", 0.6808, 0.5519, 0.5273], ["O", 0.7337, 0.7804, 0.5962], ["O", 0.872, 0.7053, 0.8841], ["Ti", 0.2527, 0.6112, 0.9151], ["O", 0.2334, 0.9052, 0.7641], ["N", 0.5448, 0.1644, 0.6654], ["Ti", 0.5641, 0.1005, 0.6038], ["Ti", 0.0448, 0.025, 0.5609], ["Si", 0.6095, 0.7096, 0.5989], ["O", 0.095, 0.9025, 0.5264], ["O", 0.5929, 0.8157, 0.8762], ["N", 0.5434, 0.5726, 0.7184], ["N", 0.9268, 0.99, 0.9627], ["O", 0.2508, 0.9068, 0.9515], ["O", 0.0488, 0.9215, 0.7119], ["Ti", 0.1927, 0.2865, 0.9323], ["O", 0.9121, 0.4938, 0.8654], ["N", 0.3925, 0.7226, 0.7765], ["O", 0.5129, 0.4825, 0.8805], ["Si", 0.8331, 0.6074, 0.8485], ["O", 0.1265, 0.3346, 0.8341], ["O", 0.0148, 0.4748, 0.5817], ["Si", 0.3148, 0.804, 0.7424], ["N", 0.6242, 0.5744, 0.5774], ["Ti", 0.9728, 0.098, 0.9222], ["Ti", 0.8917, 0.3822, 0.9118], ["Ti", 0.845, 0.489, 0.7028], ["N", 0.4831, 0.2493, 0.927], ["Si", 0.6085, 0.4536, 0.8433], ["Si", 0.5882, 0.4458, 0.7426], ["Ti", 0.9902, 0.6085, 0.9183], ["O", 0.642, 0.1941, 0.7588], ["O", 0.1522, 0.0729, 0.5999], ["N", 0.4529, 0.1949, 0.8263], ["Si", 0.3759, 0.3687, 0.5855], ["N", 0.9368, 0.3888, 0.6684], ["N", 0.914, 0.9188, 0.5738], ["Ti", 0.6586, 0.2419, 0.7048], ["O", 0.6954, 0.4065, 0.5311], ["Si", 0.9697, 0.2527, 0.5312], ["Ti", 0.8419, 0.2792, 0.635], ["Ti", 0.6082, 0.3947, 0.5861], ["Ti", 0.4099, 0.2596, 0.667], ["O", 0.7563, 0.6072, 0.6804], ["Si", 0.2557, 0.5214, 0.5162], ["O", 0.3954, 0.8845, 0.4966], ["O", 0.3141, 0.7504, 0.8951], ["N", 0.1089, 0.1608, 0.9656], ["O", 0.2198, 0.7317, 0.7109], ["O", 0.9572, 0.5504, 0.7383], ["Ti", 0.873, 0.8683, 0.9269], ["N", 0.9226, 0.3683, 0.4976], ["N", 0.9867, 0.1132, 0.5118], ["O", 0.3263, 0.2853, 0.752], ["N", 0.7168, 0.8913, 0.9399], ["O", 0.8906, 0.8555, 0.4873], ["O", 0.1437, 0.338, 0.6331], ["O", 0.7001, 0.5637, 0.8484], ["N", 0.9054, 0.5077, 0.9512], ["Ti", 0.4063, 0.5718, 0.7729], ["O", 0.2559, 0.8471, 0.6285], ["O", 0.3785, 0.5584, 0.95], ["N", 0.554, 0.7062, 0.6508], ["Si", 0.7966, 0.9066, 0.6076], ["O", 0.1277, 0.5743, 0.87], ["O", 0.0614, 0.7549, 0.776], ["Ti", 0.9037, 0.0279, 0.8267], ["N", 0.28, 0.4328, 0.8892], ["O", 0.6357, 0.9901, 0.7071], ["O", 0.4398, 0.0286, 0.5635], ["N", 0.2571, 0.4472, 0.5664], ["O", 0.8164, 0.6016, 0.5218], ["O", 0.3936, 0.9808, 0.8895], ["O", 0.6907, 0.0034, 0.6031], ["O", 0.3327, 0.4955, 0.7173], ["O", 0.4782, 0.3732, 0.5497], ["Ti", 0.3056, 0.0732, 0.618], ["O", 0.5034, 0.8008, 0.5754], ["Ti", 0.4175, 0.4192, 0.92], ["Si", 0.9654, 0.8329, 0.5325], ["O", 0.2973, 0.3455, 0.9709], ["Si", 0.4852, 0.9098, 0.5388], ["O", 0.7634, 0.9118, 0.8239], ["N", 0.3218, 0.1196, 0.6761], ["O", 0.2276, 0.138, 0.8037], ["O", 0.8982, 0.2429, 0.5786], ["O", 0.9554, 0.7453, 0.9544], ["Si", 0.3547, 0.8705, 0.9198], ["Si", 0.9475, 0.681, 0.7606], ["N", 0.8505, 0.2103, 0.9195], ["O", 0.6155, 0.0655, 0.8687], ["O", 0.0074, 0.7007, 0.543], ["O", 0.7267, 0.4053, 0.7328], ["Si", 0.2505, 0.4073, 0.7488], ["O", 0.136, 0.3757, 0.7195], ["O", 0.5642, 0.9358, 0.8002], ["Ti", 0.4047, 0.8167, 0.6417], ["Ti", 0.9682, 0.5493, 0.5337], ["Ti", 0.1733, 0.7039, 0.6568], ["O", 0.4752, 0.835, 0.9495], ["O", 0.2508, 0.188, 0.8859], ["O", 0.4028, 0.8612, 0.7039]]}, "definitions": "The barrier for holes is the channel's valence edge less the insulator's, and that for electrons is the insulator's conduction edge less the channel's. By our own rule, the glass's valence edge passes over one filled level for every 20 anions, which in oxides usually puts it 0.2 to 0.7 eV under the highest, and with nitrogen can put it further. Its conduction edge passes over up to as many empty levels that are spread over fewer than ten atoms.", "run_times": ["r²SCAN and HSE06 on the channel's crystal in our DFT code (8 atoms): 85 s on 16 vCPUs (Intel Xeon).", "melt, quench and vibrations of the glass with PET-MAD, 6 runs (115 atoms): 1,496 to 3,101 s each on 4 vCPUs (AMD EPYC).", "r²SCAN relaxation of the glass in our DFT code, 6 runs (115 atoms): 349 to 1,073 s each on 16 vCPUs (Intel Xeon).", "levels of the glass in our DFT code, once with HSE06 and twice with dielectric-dependent PBE0, 6 runs (115 atoms): 582 to 804 s each on 16 vCPUs (Intel Xeon).", "melt and quench of the insulator on the channel with PET-MAD, 10 runs (241 atoms): 625 to 1,534 s each on 16 vCPUs (AMD EPYC, Intel Xeon).", "r²SCAN relaxation of the stack in our DFT code, 10 runs (241 atoms): 265 to 491 s each on 16 vCPUs (Intel Xeon)."]}